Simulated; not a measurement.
{"formula": "InSbO4", "space_group": "P2_1/c", "property": "point defect", "of": {"defect": "W on Sb's site"}, "method": {"name": "DD-RSH-CAM supercell at one k-point, with the atoms held where r²SCAN left them after a search in PBEsol, and corrected for its size", "program": "VASP 6.6.1, with our DFT code for the band gap and the permittivities, and pydefect 0.10.1 for the correction", "known_error": "Seventeen donors' levels were 0.19 eV from measured ones on average, but the six deeper than 0.1 eV were 0.4 off and the worst 1.7."}, "notes": ["Charges from +1 to −1 were calculated, in a supercell of 72 atoms whose images lie 9.6 Å apart. There, at one mean-value k-point, away from Γ, VASP relaxed ten defect structures with PBEsol, and then, with r²SCAN, the best at each charge that the defect held. A relaxation stops, often at its first step in the second functional, once it is predicted to gain under 4 meV more in the first or 8 meV in the second, and that gain is counted. One that runs out of steps may have up to 50 meV left. The size correction (after Kumagai and Oba) uses a static permittivity of 9.8 to 13.0 by axis.", "Only the nearest neighbours are listed, so longer bonds may be left out.", "The remaining notes are on the crystal's structure and ground state.", "The gap of an oxide of Zn, Cd, In or tetravalent Sn in r²SCAN is often half the real one."], "caution": "Some of these results are doubtful; see the notes after them.", "structure": {"cell": {"a": 5.754, "b": 4.802, "c": 5.691, "beta": 111.22}, "sites": [["In", "2a", 0, 0, 0], ["Sb", "2d", 0.5, 0, 0.5], ["O", "4e", 0.1712, 0.1714, 0.3686], ["O", "4e", 0.3631, 0.7141, 0.6737]], "relaxed_in": "r²SCAN", "starting_structure": "a calculated one from the Alexandria database"}, "values": {"host_band_gap_eV": 4.02, "stable_charges": [1, 0], "transition_levels": [{"charges": "+1/0", "above_valence_band_eV": 4.0, "below_conduction_band_eV": 0.02, "kind": "shallow donor"}]}, "ground_state": {"method": "r²SCAN", "program": "our DFT code", "energy_above_hull_meV_per_atom": 0, "magnetic_order": "none"}, "notes_on_the_results": {"notes": ["VASP then ran DD-RSH-CAM on two of the defect's structures and on the perfect cell, with the atoms held. Those are the states that were stable in r²SCAN or might become so, with any other spin that lay lowest in PBEsol but that neither of the two could hold, and the hybrid hasn't tested any other charge. The valence-band top is the perfect cell's highest level, moved by r²SCAN's step from its k-point to the true top, and the gap of 4.0 eV is DD-RSH-CAM's by our DFT code. These values leave out spin–orbit coupling, which hardly changes the ground state's gap. DD-RSH-CAM's share of exact exchange falls from 100% at short range to 24% at long range, which is the inverse of the crystal's electronic permittivity, and is half way between at 0.3 Å.", "As the Fermi level rises through the gap, the defect's charge goes from +1 to 0. (+1/0) is shallow: no deeper state of its electron was found, and a hydrogen-like model with a calculated band mass of 0.24 free-electron masses binds it by roughly 0.024 eV. No negative state was found to be stable in the gap.", "Counting from the valence-band top, the study from r²SCAN's energies, in HSE06's gap of 2.7 eV, has (+1/0) shallow, about 0.024 eV from the conduction-band bottom by a hydrogen-like model.", "At a charge of +1, it has 6 O at 1.88 to 1.97 Å, where Sb had 6 O at 1.95 to 2.02 Å.", "At a charge of 0, DD-RSH-CAM leaves a force of 3.4 eV/Å, net of any in the perfect cell, on an atom of a localised state that misses being stable by 0.32 eV, so that state might gain up to some tenths of an eV by relaxing.", "Where W has a partly filled d or f shell, its levels are less sure, since its structures and spins come from semilocal functionals, and a hybrid too can misplace such a shell. At a charge of −1 the extra electrons spread widely from each of the search's usual starting structures that settled in PBEsol, whose conduction band lies too low. So four distorted starting structures were relaxed again at a k-point where that band lies 0.90 eV higher. None gave a settled structure with those electrons localised in the gap. A DX centre isn't ruled out.", "A shallow level's depth isn't the hybrid's own, since the model takes its mass and permittivity from the study in r²SCAN. In our tests on nine oxides of Zn, Cd or main-group metals, DD-RSH-CAM's gap was always wider than the measured one, by 0.7 eV on average. So this gap may be too wide, and levels may lie nearer one edge or both than is given."]}, "run_times": {"this_property": ["Our DFT code, r²SCAN DFPT permittivity and Born charges with their ground state (12 atoms, 96 k-points, further k-points of its own for the field's response): 72 s on 16 vCPUs (AMD EPYC).", "Our DFT code, RPA@r²SCAN dielectric matrix at one q-point with its ground state (12 atoms, 6 k-points, 1,316 empty bands, 150 eV screening cutoff): 32 s on 16 vCPUs (Intel Xeon).", "Our DFT code, DD-RSH-CAM single point (12 atoms, 64 k-points): 35 s on 16 vCPUs (Intel Xeon).", "Our DFT code, r²SCAN single point (12 atoms, 64 k-points): 11 s on 4 vCPUs (AMD EPYC).", "Our DFT code, HSE06 single point (12 atoms, 64 k-points): 28 s on 16 vCPUs (AMD EPYC).", "Our DFT code, r²SCAN single point with band energies (12 atoms, 126 k-points, bands at 4 k-points): 13 s on 4 vCPUs (AMD EPYC).", "Our DFT code, r²SCAN DFPT Γ-point phonons, permittivity and Born charges with their ground state (12 atoms, 96 k-points, further k-points of its own for the field's response): 83 s on 16 vCPUs (AMD EPYC).", "pydefect, finite-size charge corrections, 13 runs: 1 to 6 s each on 4 vCPUs, summing to 42 s.", "Its runs, timed or not, include those on the perfect crystal, and the semilocal search for the defect's structures."]}}